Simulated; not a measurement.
{"formula": "Cu6SnO8", "space_group": "Fm-3m", "property": "relaxed structure and formation energy", "method": {"name": "r²SCAN+U (U = 3 eV on Cu)", "program": "dft", "known_error": "On oxides, oxysalts and halides of mono- and divalent Cu in our tests, each left out of the fit of its elements' energies, it missed measured formation enthalpies by 0.02 eV per atom on average. Its competing phases and elements may have used one too. Put on one zero, their energies agreed within 0.13 meV per atom in nine of ten, but about one magnetic run in fifty ended in another state."}, "notes": ["A learned potential took the relaxation's first steps, and DFT finished it. No distortion of lower symmetry was looked for, except any that an order of spins or orbitals brings, so the crystal may be unstable against one.", "The values with spin–orbit coupling rest on a further run, with no atom moved and the spins started along c. All the others leave it out.", "The hull is built from a list of measured and predicted phases of these elements, in the same method. Most of those were relaxed by a learned potential and then loosely by DFT, which in a few left the potential's cell as it was.", "The energies of the metals with a U, and of O₂, F₂ and Cl₂, each have a shift that is fitted to measured formation enthalpies.", "The formation energy is relative to Cu's fitted energy, grey Sn and O₂'s fitted energy.", "Our list of phases has no other structure of this formula, so none was compared.", "The relaxed crystal is itself among the listed phases, one from the Materials Project.", "Its gap is called direct or indirect in the zone of the magnetic cell, which is twice as large as the crystal's primitive cell and folds its bands.", "In our tests on ten oxides and oxychlorides of divalent Cu, the gap in r²SCAN with a U missed measured ones by 0.4 eV on average, and was from 1.0 too narrow to 0.4 too wide.", "r²SCAN+U can choose the wrong magnetic order, or give one to a crystal that really has none."], "caution": "Some of these results are doubtful; see the notes after them.", "values": {"formation_energy_eV_per_atom": -0.987, "energy_above_hull_meV_per_atom": 57, "band_gap_eV": 1.2, "gap_is_direct": false, "least_direct_gap_eV": 1.27, "density_g_per_cm3": 5.41, "volume_Å3_per_atom": 12.84, "magnetic_order": "antiferromagnetic", "kind_of_order_is_decided_in_this_method": true, "net_moment_μB_per_formula_unit": 0.0, "formation_energy_with_spin_orbit_eV_per_atom": -0.986, "band_gap_with_spin_orbit_eV": 1.18, "dimensions_of_bonding": 3, "is_polar": false, "nearest_neighbours_Å": {"Cu–O": 1.92, "Sn–O": 2.21}, "neighbours": {"Cu": "4 O at 1.92 Å [CuO₄ square, angles 83 to 97°]", "Sn": "8 O at 2.21 Å [SnO₈ cube]", "O": "3 Cu at 1.92 Å and 1 Sn at 2.21 Å"}, "shortest_distances_of_other_pairs_Å": {"Cu–Cu": 3.24, "Cu–Sn": 3.24}, "lowest_mixture_of_other_formulas": [{"formula": "CuO", "space_group": "C2/c", "share_of_atoms": 0.8, "formation_energy_eV_per_atom": -0.813, "structure_is_from": "the Materials Project"}, {"formula": "SnO2", "space_group": "P4_2/mnm", "share_of_atoms": 0.2, "formation_energy_eV_per_atom": -1.968, "structure_is_from": "the Materials Project"}], "energy_above_that_mixture_meV_per_atom": 57}, "structure": {"cell": {"a": 9.167}, "sites": [["Cu", "24d", 0, 0.25, 0.25], ["Sn", "4a", 0, 0, 0], ["O", "32f", 0.1391, 0.1391, 0.1391]], "relaxed_in": "r²SCAN+U (U = 3 eV on Cu)", "before_relaxation": {"source": "a calculated one from the Materials Project", "space_group": "R-3m", "cell": {"a": 6.437, "c": 16.027}, "sites": [["Cu", "9d", 0.5, 0, 0.5], ["Cu", "9e", 0.5, 0, 0], ["Sn", "3a", 0, 0, 0], ["O", "6c", 0, 0, 0.1393], ["O", "18h", 0.1481, 0.8519, 0.7142]]}}, "notes_on_the_results": {"notes": ["The crystal's relaxation began in space group R-3m with 15 atoms in the primitive cell, and ended within 0.03 Å of the higher symmetry of space group Fm-3m.", "In its magnetic order, a distortion shifts atoms by up to 0.07 Å, which is averaged out in the structure that is given.", "Occupations of the d shells' natural orbitals, out of 1 for each spin, with U = 3 eV on Cu: Cu, majority 1.00, 0.99 × 2, 0.98 × 2 and minority 1.00 × 2, 0.99, 0.97, 0.42.", "The electrons with a U may settle in several states, and this is the lowest that a search found in this cell."]}, "run_times": {"relaxation_and_ground_state": ["The learned potential PET-MAD, first guess at the structure, which DFT may not use (15 atoms): 15 s on 4 vCPUs (Intel Xeon).", "r²SCAN+U single point, 14 runs: from 8 s (15 atoms, 5×5×5 k-mesh, light settings) to 38 s (15 atoms, 48 k-points, spin-polarised) on 4 vCPUs (AMD EPYC), summing to 5.0 min.", "r²SCAN+U single point, 10 runs (spin-polarised, light settings): from 12 s (15 atoms, 5×5×5 k-mesh) to 67 s (30 atoms, 64 k-points) on 16 vCPUs (AMD EPYC), summing to 4.0 min.", "r²SCAN+U search for the lowest filling of the orbitals, 3 runs (spin-polarised, light settings): from 24 s to 82 s (both of those: 15 atoms, 16 k-points) on 4 vCPUs (AMD EPYC), summing to 2.5 min.", "r²SCAN+U relaxation, 5 runs (spin-polarised): from 13 s (15 atoms, 98 k-points, 5 steps) to 58 s (30 atoms, 108 k-points, 2 steps) on 16 vCPUs (AMD EPYC), summing to 2.6 min.", "r²SCAN+U single point with band energies, 3 runs (30 atoms, spin-polarised): from 18 s (18 k-points, bands at 13 k-points) to 1.9 min (108 k-points, bands at 85 k-points) on 16 vCPUs (AMD EPYC), summing to 3.3 min.", "r²SCAN+U+SOC single point with band energies (30 atoms, 18 k-points, bands at 13 k-points): 4.9 min on 16 vCPUs (AMD EPYC).", "Together these used 4.5 vCPU-hours."]}}